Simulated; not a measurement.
{"case": "Ga in place of Si at the interface of Al(001) on Si(001)", "method": "The results below are calculated by density functional theory, and not measured. Each follows the name of its functional. The learned potential PET-MAD relaxed 178 starting structures. From its lowest and displacements of the best, r²SCAN in our DFT code (PAW, 500 eV, Gaussian smearing of 0.1 eV) relaxed 21 to 0.02 eV/Å on a shifted 3×3 k-mesh, and gave the listed sites' values on 6×6. The slab has a dipole correction. Its two ends are held, at the distance that PET-MAD's relaxation or else the clean cell gave, unless r²SCAN's stress across it was over 0.3 GPa and so reset that. HSE06, also in our DFT code, ran on the whole cell at r²SCAN's structures. Its value is its difference from r²SCAN on 4×4, added to r²SCAN's. Taking that on 3×3 instead moves the energies and shifts that are given by up to 0.02 eV. For 4 of HSE06's sites our DFT code warned that a state with a gap or unpaired electrons might lie lower, which wasn't pursued. Band edges are the bulk crystal's in the same functional, placed in the cell by the potential at its atoms. For the lower density, only each region's lowest site, and any undistorted rival of a distorted one, were relaxed again by r²SCAN in a wider cell, with spin where they had it and values on 2×2. The meshes leave a change of under about 0.03 eV between the densities unresolved. A site has spin only where a moment is given. Nothing has spin–orbit coupling.", "check_against_measurements": "This method failed its check against measurements: r²SCAN missed 14 segregation and partition energies at silicides and germanides by 0.46 eV (root mean square), against 0.28 eV for guessing zero, though nearly all of those rest on one study each and about half weren't at equilibrium. Its shifts at the lowest site missed 22 measured changes in the effective barrier, mostly at unknown densities of dopant, by 0.26 eV, against 0.29 eV for guessing no change, and had the right sign for only 11 of the 15 that were 0.1 eV or more. No measurement tested the segregation energy from the semiconductor's interior, which site is lowest, the barriers themselves, or any value in HSE06 or at the lower density.", "numerical_checks": "In 24 cases at contacts, r²SCAN single points in VASP came within 0.08 eV of our DFT code's for one segregation energy each and any shift, and a finer k-mesh moved those by up to 0.04 eV. A longer search found no lower site for that energy but for a form of Se in Si that only a dense sheet can take. A slab thinner by a fifth moved four dopants' energies at one contact by up to 0.07 eV from the semiconductor's interior and 0.13 eV from the metal's.", "limits": "This is one ordered interface at 0 K, with one dopant atom in each cell. It has no steps, dislocations, vacancies, clusters or second phases, which can dominate a real sample, and nothing tests whether so much of the dopant would dissolve.", "interface": "Calculated figures here are r²SCAN's, unless another method is named. Al (fcc, space group Fm-3m, with a = 3.99 Å before straining) is laid with its (001) face on Si(001), and its [1 0 0] direction along the semiconductor's [1 1 0]. The semiconductor has r²SCAN's own lattice, and the contact is strained to fit it, by −3.6% both along that direction and across it. That leaves it under a mean compression of 4.2 GPa, which a relaxed film lacks. That stress raises a dopant's energy inside the contact by about 0.13 eV for each 5 Å³ that it adds, and does the opposite for one that shrinks the crystal. This orientation was picked because it fits a small cell, and needn't be the one in which a real film grows. The Si ends in a plane of 4 Si. The next plane has 4 Al, and the one over it 8 Al. The bonds from the semiconductor to the contact, up to 1.2 times the sum of the covalent radii, are 8 Si–Al of 2.47 Å. The slab has 28 Å of the semiconductor under 14 Å of the contact. The contact's far face is held on the strained crystal's sites, and is bare. Hydrogen closes every bond of the semiconductor's far face. The learned potential PET-MAD searched over where the contact begins and how the two lie, with single atoms of Al added or removed, and r²SCAN relaxed 10 of its lowest structures. The lowest of those was taken. Short anneals with that potential then found no lower arrangement of the same atoms. The search may have missed a lower structure, and kept only abrupt ones, so any mixing or further reaction of the two crystals is left out. The structure wasn't compared with a measured one.", "definitions": "The segregation energy is that of the cell with Ga on the lowest site found at the interface, less that with it on the lowest found in one side's interior, both in place of Si. It is negative where the dopant prefers the interface, which reaches from about 3.7 Å under the boundary to 3.8 Å over it. The boundary is the height at which Si, below, meets Al. The energies in sites count from that lowest site at the interface. Every cell is neutral and has one dopant, so in an interior too the dopants form a sheet. Its carriers can pass to the other side, 1 to 2 nm away, so that reference isn't a bulk crystal's at a set Fermi level. The shift is the doped cell's barrier for electrons less the clean cell's, from the electrostatic potential at the deep atoms of each side, so that it includes any band bending in the first 1 to 2 nm. The barrier for holes changes by as much the other way. A barrier lies between the Fermi level and a band edge of bulk Si, and is negative where the Fermi level is in that band. Ga was also tried in place of Al or as an interstitial, with DFT only where the potential put that near the lowest. Sites that replace different atoms are compared at the chemical potentials that the crystals Si and Al set.", "warnings": ["Some of these results are doubtful; see the notes after them."], "dopant_density_in_1e14_per_cm2": 1.69, "segregation_energy_eV": {"from the interior of Si": {"r2SCAN": -0.64, "HSE06": -0.88}}, "electron_barrier_shift_eV": {"r2SCAN": 0.03, "HSE06": 0.03}, "lowest_site_at_the_interface": {"relaxed_in": "r2SCAN", "place": "the first atomic layer of Si", "sort": "in place of Si", "height_over_the_boundary_A": -0.7, "neighbours": "2 Si at 2.40 Å and 2 Al at 2.59 to 2.60 Å", "replaces_atom": 81}, "barriers_eV": {"r2SCAN": {"clean": {"for electrons": 0.63, "for holes": 0.15}, "doped": {"for electrons": 0.66, "for holes": 0.12}}, "HSE06": {"clean": {"for electrons": 0.87, "for holes": 0.28}, "doped": {"for electrons": 0.9, "for holes": 0.25}}}, "at_a_lower_density_in_r2SCAN": {"dopant_density_in_1e14_per_cm2": 0.42, "segregation_energy_eV": {"from the interior of Si": -0.73}, "electron_barrier_shift_eV": 0.0, "neighbours_at_the_interface": "2 Si at 2.39 Å and 2 Al at 2.61 Å"}, "over_all_sorts_of_site_in_r2SCAN": {"lowest_sort": {"at the interface": "in place of Al", "inside Si": "in place of Si", "inside Al": "in place of Al"}, "segregation_energy_eV": {"from the interior of Si": -0.97, "from the interior of Al": -0.4}, "electron_barrier_shift_eV": -0.01}, "sites": [{"relaxed_in": "r2SCAN", "place": "the interior of Si", "sort": "in place of Si", "height_over_the_boundary_A": -15.7, "neighbours": "4 Si at 2.38 Å", "replaces_atom": 43, "counts_as_the_interface": false, "energy_eV": {"r2SCAN": 0.64, "HSE06": 0.88}, "raises_the_upper_ends_levels_against_the_lowers_by_eV": {"r2SCAN": -0.18}}, {"relaxed_in": "r2SCAN", "place": "the sixth atomic layer of Si", "sort": "in place of Si", "height_over_the_boundary_A": -7.6, "neighbours": "4 Si at 2.38 Å", "replaces_atom": 49, "counts_as_the_interface": false, "energy_eV": {"r2SCAN": 0.61}, "raises_the_upper_ends_levels_against_the_lowers_by_eV": {"r2SCAN": -0.12}}, {"relaxed_in": "r2SCAN", "place": "the third atomic layer of Si", "sort": "in place of Si", "height_over_the_boundary_A": -3.5, "neighbours": "4 Si at 2.37 to 2.42 Å", "replaces_atom": 79, "counts_as_the_interface": true, "energy_eV": {"r2SCAN": 0.39, "HSE06": 0.53}, "electron_barrier_shift_eV": {"r2SCAN": 0.14, "HSE06": 0.25}}, {"relaxed_in": "r2SCAN", "place": "the second atomic layer of Si", "sort": "in place of Si", "height_over_the_boundary_A": -2.0, "neighbours": "4 Si at 2.38 to 2.41 Å", "replaces_atom": 80, "counts_as_the_interface": true, "energy_eV": {"r2SCAN": 0.36}, "electron_barrier_shift_eV": {"r2SCAN": 0.12}}, {"relaxed_in": "r2SCAN", "place": "the first atomic layer of Si", "sort": "in place of Si", "height_over_the_boundary_A": -0.7, "neighbours": "2 Si at 2.40 Å and 2 Al at 2.59 to 2.60 Å", "replaces_atom": 81, "counts_as_the_interface": true, "energy_eV": {"r2SCAN": 0.0, "HSE06": 0.0}, "electron_barrier_shift_eV": {"r2SCAN": 0.03, "HSE06": 0.03}}, {"relaxed_in": "r2SCAN", "place": "the first atomic layer of Al", "sort": "in place of Al", "height_over_the_boundary_A": 0.8, "neighbours": "2 Si at 2.43 Å and 4 Al at 2.72 to 2.74 Å", "replaces_atom": 87, "counts_as_the_interface": true, "energy_eV": {"r2SCAN": -0.33, "HSE06": -0.33}, "electron_barrier_shift_eV": {"r2SCAN": -0.01, "HSE06": -0.02}}, {"relaxed_in": "r2SCAN", "place": "the second atomic layer of Al", "sort": "in place of Al", "height_over_the_boundary_A": 2.7, "neighbours": "10 Al at 2.71 to 2.90 Å", "replaces_atom": 88, "counts_as_the_interface": true, "energy_eV": {"r2SCAN": -0.17}, "electron_barrier_shift_eV": {"r2SCAN": 0.0}}, {"relaxed_in": "r2SCAN", "place": "the interior of Al", "sort": "in place of Al", "height_over_the_boundary_A": 6.9, "neighbours": "12 Al at 2.72 to 2.95 Å", "replaces_atom": 117, "counts_as_the_interface": false, "energy_eV": {"r2SCAN": 0.07}}, {"relaxed_in": "r2SCAN", "place": "the interior of Al", "sort": "in place of Al", "height_over_the_boundary_A": 9.0, "neighbours": "12 Al at 2.72 to 2.88 Å", "replaces_atom": 118, "counts_as_the_interface": false, "energy_eV": {"r2SCAN": 0.07}}], "change_in_an_electrons_potential_energy": {"about": "In r²SCAN, with the dopant on that lowest site: the median over the other atoms in slices of 4 Å, against the deep atoms of Si.", "height_over_the_boundary_A": [-29, -25, -21, -18, -15, -11, -6, -2, 2, 6, 10, 14], "eV": [0.0, 0.0, 0.0, 0.0, 0.0, 0.0, 0.01, 0.0, -0.03, -0.03, -0.03, -0.03]}, "structures": {"about": "Cartesian positions in Å, both relaxed in r²SCAN. The doped one has the lowest site at the interface, and began from PET-MAD's relaxed structure. Atoms count from 1.", "cell": [[7.6993, 0.0, 0.0], [0.0, 7.6993, 0.0], [0.0, 0.0, 58.7949]], "boundary_z": 37.15, "held_atoms": [1, 2, 9, 10, 17, 18, 25, 26, 33, 34, 35, 36, 37, 38, 39, 40, 120, 121, 125, 126, 130, 131, 135, 136, 140, 141, 145, 146, 150, 151, 155, 156], "clean": ["Si 3.554 3.855 7.652", "Si 3.903 5.779 8.937", "Si 5.823 1.931 10.297", "Si 5.786 3.855 11.657", "Si 0.012 0.006 13.018", "Si 0.014 1.931 14.380", "Si 1.939 5.780 15.741", "Si 1.939 0.006 17.103", "Si 3.555 0.004 7.651", "Si 3.902 1.929 8.937", "Si 5.823 5.780 10.297", "Si 5.786 0.006 11.657", "Si 0.012 3.856 13.018", "Si 0.014 5.780 14.379", "Si 1.939 1.931 15.741", "Si 1.939 3.855 17.103", "Si 7.404 3.855 7.652", "Si 0.053 5.780 8.937", "Si 1.974 1.931 10.297", "Si 1.937 3.856 11.657", "Si 3.861 0.006 13.018", "Si 3.864 1.931 14.380", "Si 5.789 5.780 15.741", "Si 5.788 0.006 17.103", "Si 7.404 0.006 7.652", "Si 0.053 1.931 8.937", "Si 1.973 5.780 10.297", "Si 1.936 0.006 11.657", "Si 3.861 3.856 13.018", "Si 3.864 5.780 14.380", "Si 5.789 1.931 15.741", "Si 5.788 3.856 17.103", "H 2.081 3.857 7.451", "H 4.120 3.857 6.278", "H 2.081 0.005 7.449", "H 4.121 0.006 6.278", "H 0.270 3.855 6.278", "H 5.930 3.857 7.451", "H 5.930 0.009 7.452", "H 0.269 0.007 6.278", "Si 3.864 3.855 18.464", "Si 3.864 5.780 19.826", "Si 5.788 1.931 21.188", "Si 5.788 3.856 22.549", "Si 0.014 0.006 23.911", "Si 0.014 1.931 25.272", "Si 1.939 5.780 26.633", "Si 1.939 0.006 27.994", "Si 3.863 3.856 29.355", "Si 3.864 0.006 18.464", "Si 3.864 1.931 19.826", "Si 5.788 5.781 21.188", "Si 5.788 0.006 22.549", "Si 0.014 3.856 23.911", "Si 0.014 5.781 25.272", "Si 1.939 1.931 26.633", "Si 1.939 3.856 27.994", "Si 3.863 0.006 29.355", "Si 0.014 3.856 18.464", "Si 0.014 5.780 19.826", "Si 1.939 1.931 21.188", "Si 1.939 3.856 22.549", "Si 3.863 0.006 23.911", "Si 3.863 1.931 25.272", "Si 5.788 5.780 26.633", "Si 5.788 0.006 27.994", "Si 0.014 3.856 29.355", "Si 0.014 0.006 18.464", "Si 0.014 1.931 19.826", "Si 1.939 5.780 21.188", "Si 1.939 0.006 22.549", "Si 3.863 3.856 23.911", "Si 3.863 5.781 25.272", "Si 5.788 1.931 26.633", "Si 5.788 3.856 27.994", "Si 0.014 0.006 29.355", "Si 3.863 5.781 30.716", "Si 5.788 1.931 32.077", "Si 5.788 3.856 33.435", "Si 0.014 0.006 34.800", "Si 0.014 1.931 36.151", "Si 3.863 1.931 30.716", "Si 5.788 5.781 32.077", "Si 5.788 0.006 33.435", "Si 0.014 3.856 34.800", "Si 0.014 5.781 36.151", "Al 5.788 1.931 37.675", "Al 3.863 1.932 39.678", "Al 1.939 1.932 41.800", "Al 1.939 0.007 39.633", "Al 0.014 0.007 41.748", "Al 5.788 5.781 37.675", "Al 3.863 5.781 39.678", "Al 1.939 5.781 41.800", "Al 1.938 3.856 39.633", "Al 0.014 3.856 41.748", "Si 0.014 5.780 30.716", "Si 1.939 1.931 32.077", "Si 1.939 3.856 33.435", "Si 3.863 0.006 34.800", "Si 3.863 1.931 36.151", "Si 0.014 1.931 30.716", "Si 1.939 5.781 32.077", "Si 1.939 0.006 33.435", "Si 3.863 3.856 34.800", "Si 3.863 5.781 36.151", "Al 1.938 1.931 37.675", "Al 0.014 1.931 39.678", "Al 5.788 1.932 41.800", "Al 5.788 0.007 39.633", "Al 3.863 0.007 41.748", "Al 1.938 5.781 37.675", "Al 0.014 5.781 39.678", "Al 5.788 5.781 41.800", "Al 5.788 3.856 39.633", "Al 3.863 3.856 41.748", "Al 3.863 1.932 43.918", "Al 1.938 1.932 45.996", "Al 0.014 1.932 48.090", "Al 5.788 1.932 50.223", "Al 3.859 1.932 52.295", "Al 1.939 0.007 43.880", "Al 0.014 0.007 45.993", "Al 5.788 0.007 48.079", "Al 3.863 0.007 50.223", "Al 1.935 0.007 52.295", "Al 3.863 5.781 43.918", "Al 1.938 5.781 45.996", "Al 0.014 5.781 48.090", "Al 5.788 5.782 50.223", "Al 3.859 5.782 52.295", "Al 1.939 3.857 43.880", "Al 0.014 3.857 45.993", "Al 5.788 3.857 48.079", "Al 3.863 3.857 50.223", "Al 1.935 3.857 52.295", "Al 0.014 1.932 43.918", "Al 5.788 1.932 45.996", "Al 3.863 1.932 48.090", "Al 1.938 1.932 50.223", "Al 0.010 1.932 52.295", "Al 5.788 0.007 43.880", "Al 3.863 0.007 45.993", "Al 1.939 0.007 48.079", "Al 0.013 0.007 50.223", "Al 5.784 0.007 52.295", "Al 0.014 5.781 43.918", "Al 5.788 5.781 45.996", "Al 3.863 5.781 48.090", "Al 1.938 5.782 50.223", "Al 0.010 5.782 52.295", "Al 5.788 3.857 43.880", "Al 3.863 3.857 45.993", "Al 1.939 3.857 48.079", "Al 0.013 3.857 50.223", "Al 5.784 3.857 52.295"], "doped": ["Si 3.554 3.855 7.590", "Si 3.903 5.779 8.875", "Si 5.823 1.930 10.237", "Si 5.786 3.855 11.599", "Si 0.012 0.005 12.962", "Si 0.015 1.930 14.325", "Si 1.939 5.779 15.688", "Si 1.939 0.005 17.052", "Si 3.555 0.004 7.590", "Si 3.902 1.929 8.875", "Si 5.823 5.780 10.237", "Si 5.786 0.005 11.599", "Si 0.012 3.855 12.962", "Si 0.014 5.779 14.325", "Si 1.939 1.930 15.688", "Si 1.939 3.854 17.052", "Si 7.404 3.855 7.590", "Si 0.053 5.780 8.875", "Si 1.973 1.930 10.237", "Si 1.937 3.855 11.599", "Si 3.862 0.005 12.962", "Si 3.864 1.930 14.325", "Si 5.789 5.779 15.688", "Si 5.789 0.005 17.052", "Si 7.404 0.006 7.590", "Si 0.053 1.931 8.876", "Si 1.974 5.780 10.237", "Si 1.937 0.005 11.599", "Si 3.862 3.855 12.962", "Si 3.864 5.780 14.325", "Si 5.789 1.930 15.688", "Si 5.789 3.854 17.052", "H 2.081 3.857 7.389", "H 4.120 3.857 6.217", "H 2.081 0.005 7.388", "H 4.121 0.006 6.217", "H 0.270 3.855 6.217", "H 5.930 3.857 7.389", "H 5.930 0.009 7.390", "H 0.269 0.007 6.217", "Si 3.864 3.854 18.415", "Si 3.864 5.779 19.779", "Si 5.789 1.929 21.143", "Si 5.789 3.855 22.505", "Si 0.014 0.004 23.870", "Si 0.014 1.929 25.232", "Si 1.941 5.779 26.598", "Si 1.942 0.007 27.958", "Si 3.864 3.852 29.328", "Si 3.864 0.005 18.415", "Si 3.864 1.929 19.779", "Si 5.789 5.779 21.141", "Si 5.789 0.004 22.506", "Si 0.014 3.855 23.870", "Si 0.014 5.779 25.236", "Si 1.941 1.930 26.593", "Si 1.942 3.852 27.959", "Si 3.864 0.008 29.327", "Si 0.014 3.854 18.415", "Si 0.014 5.779 19.778", "Si 1.939 1.929 21.143", "Si 1.939 3.855 22.505", "Si 3.864 0.004 23.868", "Si 3.864 1.930 25.228", "Si 5.787 5.779 26.598", "Si 5.786 0.007 27.958", "Si 0.014 3.850 29.315", "Si 0.014 0.005 18.415", "Si 0.014 1.929 19.779", "Si 1.939 5.779 21.141", "Si 1.939 0.004 22.506", "Si 3.864 3.855 23.868", "Si 3.864 5.779 25.232", "Si 5.787 1.930 26.593", "Si 5.786 3.852 27.959", "Si 0.014 0.009 29.315", "Si 3.864 5.780 30.687", "Si 5.796 1.929 32.059", "Si 5.817 3.864 33.408", "Si 0.014 -0.014 34.822", "Ga 0.015 1.928 36.228", "Si 3.864 1.930 30.699", "Si 5.801 5.779 32.036", "Si 5.816 -0.006 33.409", "Si 0.014 3.870 34.822", "Si 0.014 5.777 36.150", "Al 5.598 1.933 37.731", "Al 3.864 1.931 39.797", "Al 1.924 1.932 41.798", "Al 1.946 0.003 39.647", "Al 0.014 0.016 41.709", "Al 5.781 5.782 37.669", "Al 3.864 5.781 39.687", "Al 1.928 5.782 41.802", "Al 1.947 3.860 39.652", "Al 0.014 3.848 41.711", "Si 0.015 5.779 30.665", "Si 1.932 1.929 32.059", "Si 1.912 3.863 33.408", "Si 3.864 -0.037 34.728", "Si 3.865 1.929 35.988", "Si 0.014 1.929 30.685", "Si 1.928 5.779 32.036", "Si 1.911 -0.006 33.409", "Si 3.865 3.895 34.728", "Si 3.863 5.778 36.138", "Al 2.130 1.937 37.731", "Al 0.014 1.932 39.415", "Al 5.804 1.932 41.798", "Al 5.781 0.003 39.650", "Al 3.863 -0.007 41.779", "Al 1.945 5.776 37.669", "Al 0.014 5.781 39.651", "Al 5.799 5.782 41.802", "Al 5.781 3.861 39.650", "Al 3.864 3.870 41.780", "Al 3.864 1.932 43.906", "Al 1.939 1.932 45.997", "Al 0.014 1.932 48.097", "Al 5.788 1.932 50.223", "Al 3.859 1.932 52.295", "Al 1.934 0.009 43.878", "Al 0.014 0.011 45.994", "Al 5.790 0.006 48.080", "Al 3.863 0.007 50.223", "Al 1.935 0.007 52.295", "Al 3.864 5.781 43.924", "Al 1.935 5.782 45.994", "Al 0.014 5.782 48.091", "Al 5.788 5.782 50.223", "Al 3.859 5.782 52.295", "Al 1.934 3.854 43.879", "Al 0.014 3.853 45.994", "Al 5.790 3.858 48.080", "Al 3.863 3.857 50.223", "Al 1.935 3.857 52.295", "Al 0.014 1.932 43.895", "Al 5.788 1.932 45.997", "Al 3.863 1.932 48.089", "Al 1.938 1.932 50.223", "Al 0.010 1.932 52.295", "Al 5.793 0.009 43.878", "Al 3.863 0.008 45.988", "Al 1.937 0.006 48.080", "Al 0.013 0.007 50.223", "Al 5.784 0.007 52.295", "Al 0.014 5.782 43.906", "Al 5.792 5.782 45.994", "Al 3.863 5.781 48.084", "Al 1.938 5.782 50.223", "Al 0.010 5.782 52.295", "Al 5.793 3.854 43.879", "Al 3.863 3.855 45.988", "Al 1.937 3.858 48.080", "Al 0.013 3.857 50.223", "Al 5.784 3.857 52.295"]}, "notes_on_the_results": {"warnings": ["At the interface r²SCAN puts Ga 0.33 eV lower in place of Al, so the main values aren't those of its lowest site.", "On some of the other sites r²SCAN's Fermi level reaches a band edge, which limits their shifts.", "In r²SCAN the fit leaves Al under a mean pressure of 4.2 GPa, which can move a misfitting dopant's energy there by tenths of an eV from a relaxed film's."]}, "run_times": ["r²SCAN relaxation in our DFT code, 23 runs (156 to 157 atoms): 77 to 339 s each on 16 vCPUs (AMD EPYC).", "search of the dopant's sites with the learned potential PET-MAD (156 atoms): 565 s on 16 vCPUs (AMD EPYC).", "r²SCAN single point in our DFT code, 25 runs (1 to 156 atoms): 3 to 290 s each on 16 vCPUs (AMD EPYC).", "HSE06 single point in our DFT code, 9 runs (156 atoms): 123 to 250 s each on 32 vCPUs (AMD EPYC).", "HSE06 single point in our DFT code, 2 runs (2 to 156 atoms): 7 to 255 s each on 16 vCPUs (AMD EPYC).", "HSE06 single point in our DFT code (1 atoms): 18 s on 16 vCPUs (AMD EPYC).", "r²SCAN relaxation in our DFT code, 7 runs (624 atoms): 349 to 1,222 s each on 60 vCPUs (AMD EPYC, Intel Xeon).", "r²SCAN single point in our DFT code, 3 runs (624 atoms): 280 to 438 s each on 32 vCPUs (AMD EPYC).", "r²SCAN band edges of a bulk crystal in our DFT code, 2 runs (2 atoms): 5 s each on 16 vCPUs (AMD EPYC).", "HSE06 band edges of a bulk crystal in our DFT code (2 atoms): 7 s on 16 vCPUs (AMD EPYC)."]}